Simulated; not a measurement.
{"formula": "ScOF", "space_group": "P2_1/c", "property": "refractive index and optical absorption", "method": {"name": "r²SCAN by independent particles, moved to HSE06's gap, without excitons, local fields, phonons or spin–orbit coupling", "program": "dft", "known_error": "In our tests on 54 crystals with direct gaps over 1.2 eV, it missed the refractive index measured below the gap by 3% on average, while Abbe numbers were about a quarter too high, and absorption near the edge was often only half the measured."}, "notes": ["The onsets share the error of HSE06's gap. In our tests on 19 crystals other than halides to which it gave over 6 eV, HSE06 missed the measured gap, mostly an edge of absorption, by 0.65 eV on average, and was usually too narrow.", "Coordinates of k are in the reciprocal axes of the conventional cell.", "The remaining notes are on the crystal's structure and ground state.", "The gap in r²SCAN is typically 20 to 30% too narrow, by our tests."], "values": {"refractive_index_at_long_wavelengths": 1.78, "electronic_permittivity": 3.15, "refractive_index_at_589_nm": 1.8, "refractive_index_at_589_nm_by_polarisation": {"at 27° from a": 1.75, "along b": 1.81, "at 25° from c": 1.83}, "birefringence_at_long_wavelengths": 0.073, "birefringence_at_589_nm": 0.079, "abbe_number": 46, "onset_of_direct_absorption_at_1_per_μm_eV": 6.58, "onset_above_band_gap_eV": 0.04, "onset_of_direct_absorption_at_10_per_μm_eV": 6.67, "direct_absorption_at_589_nm_per_μm": 0, "efficiency_of_an_ideal_solar_cell_0.5_μm_thick_by_direct_absorption_percent": 0.0}, "structure": {"cell": {"a": 5.267, "b": 4.924, "c": 5.694, "beta": 91.53}, "sites": [["Sc", "4e", 0.2168, 0.0095, 0.3249], ["O", "4e", 0.0784, 0.2278, 0.5948], ["F", "4e", 0.4266, 0.7225, 0.1176]], "relaxed_in": "r²SCAN", "starting_structure": "a calculated one from the Materials Project"}, "ground_state": {"method": "r²SCAN", "program": "dft", "energy_above_hull_meV_per_atom": 70, "magnetic_order": "none"}, "notes_on_the_results": {"notes": ["Every transition is moved up by 1.35 eV, which makes the least direct gap 6.58 eV, as in HSE06. The band gap in HSE06 is 6.54 eV, and without phonons nothing is absorbed between the two.", "The transition across r²SCAN's least direct gap, at a point near k = (0.4, 0.19, −0.07), is weak: its Kane energy 2|p|²/m is 0.18 eV, as a mean over polarisations. The first transition at that point whose mean Kane energy is 1 eV or more lies 2.23 eV higher. But absorption is strong just above that gap, so the transition across the least direct gap doesn't describe the edge.", "Some polarisation reaches 1 per μm at 6.58 eV, and at 6.71 eV all of them do, a spread of 0.13 eV. The first polarisation lies nearly perpendicular to the ab plane and the last along a, 87° apart.", "Up to 14 eV, the mean ε₂, smoothed, has peaks of 2.5 at 6.9 eV, 4.8 at 8.2 eV, 4.5 at 10.0 eV and 5.2 at 11.1 eV.", "The remaining notes are on the crystal's structure and ground state.", "The crystal lies 70 meV per atom above another structure of this formula, one from the Materials Project in space group P2_1/c too but with its atoms arranged differently."]}, "run_times": {"this_property": ["HSE06 single point with band energies (12 atoms, 36 k-points, bands at 4 k-points): 12 s on 16 vCPUs (AMD EPYC).", "r²SCAN single point with independent-particle optics, 2 runs (12 atoms, 120 k-points): 17 s (1 k-point for the optics, 42 empty bands) and 4.3 min (54 empty bands) on 4 vCPUs (Intel Xeon).", "Together these used 22 vCPU-minutes."]}}